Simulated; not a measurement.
{"formula": "MgWRu2", "space_group": "Fm-3m", "property": "surface energy and work function", "of": {"face": "(1 0 0)", "termination": "half a plane of Ru, with MgW at 1.54 Å beneath it as cut"}, "method": {"name": "r²SCAN on a slab", "program": "dft", "known_error": "In our r²SCAN tests, work functions were 0.2 eV too low on average and up to 0.7 (37 faces of 16 crystals), and five elements' mean surface energies within 21% of measurement; compounds' are untested."}, "notes": ["The surface stress is rough: in our test on one face of a metal, it went from 0.8 to 1.9 N/m with the mesh and the thickness.", "The cut leaves half of one plane on each side, and a face that ends in a whole plane can have very different values.", "The cut breaks 21.2 Mg–Ru (2.66 Å), 21.2 Ru–Ru (3.07 Å), 21.2 W–Ru (2.66 Å) and 10.6 Mg–W (3.07 Å) bonds per nm², for the two new faces together.", "The slab is bare and stoichiometric. A learned potential (PET-OMat) chose its cut and starting positions, from which r²SCAN relaxed it. A reconstruction may have been missed, and no other thickness was tried.", "The values leave out spin–orbit coupling."], "values": {"surface_energy_J_per_m2": 3.03, "work_function_eV": 3.8, "tensile_surface_stress_averaged_over_directions_N_per_m": 1.9, "outer_atoms_move_out_from_slab_middle_A": {"Ru": -0.23}}, "structure": {"cell": {"a": 6.145}, "sites": [["Mg", "4a", 0, 0, 0], ["W", "4b", 0.5, 0.5, 0.5], ["Ru", "8c", 0.25, 0.25, 0.25]], "relaxed_in": "r²SCAN", "starting_structure": "a calculated one from the Materials Project", "slab": {"atoms": 40, "thickness_A": 15.4, "surface_cell": {"a": 6.14, "b": 6.14, "gamma": 90.0}}}, "ground_state": {"method": "r²SCAN", "program": "dft", "energy_above_hull_meV_per_atom": 0, "magnetic_order": "none"}, "notes_on_the_results": {"notes": ["Another cut of this face gives 3.08 J/m², as the mean of its two sides."]}, "run_times": {"this_property": ["The learned potential PET-OMat, first guess at the structure, which DFT may not use (4 atoms): 14 s on 4 vCPUs (AMD EPYC).", "The learned potential PET-OMat, screening and relaxations of candidate slabs, 3 runs (at most 112 atoms): from 22 s (1 face) to 50 s (8 faces) on 16 vCPUs, summing to 94 s.", "r²SCAN relaxation in a fixed cell (28 atoms, 54 k-points, cell with vacuum, 5 steps): 77 s on 4 vCPUs (Intel Xeon 6975P-C).", "r²SCAN single point, 3 runs: from 51 s (4 atoms, 3,510 k-points) to 86 s (28 atoms, 117 k-points, cell with vacuum) on 4 vCPUs, summing to 3.2 min.", "r²SCAN relaxation in a fixed cell, 4 runs (cell with vacuum, 5 steps): from 17 s (16 atoms, 81 k-points) to 54 s (40 atoms, 36 k-points) on 16 vCPUs (Intel Xeon), summing to 2.4 min.", "r²SCAN single point, 3 runs: from 52 s (4 atoms, 3,718 k-points) to 69 s (8 atoms, 1,782 k-points) on 4 vCPUs (Intel Xeon), summing to 3.0 min.", "r²SCAN single point, 4 runs: from 39 s (20 atoms, 169 k-points, cell with vacuum) to 2.5 min (40 atoms, 81 k-points, cell with vacuum) on 16 vCPUs (Intel Xeon), summing to 6.1 min.", "Together these used 3.2 vCPU-hours.", "These runs were for 5 cuts of its faces together."]}}